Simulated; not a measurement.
{"formula": "SrGa4", "space_group": "I4/mmm", "property": "Bader charges", "method": {"name": "r²SCAN, with Bader's analysis of the density", "program": "our DFT code", "known_error": "In our tests on over 100 crystals, our DFT code's and VASP's mean charges of an element differed by 0.01 e in the median, and by about 0.3 e at most, in perchlorates, where our DFT code's match a calculation with all the electrons."}, "notes": ["Sites are numbered by element in the order of the structure's list, and are given only where an element's atoms differ by 0.05 e or more.", "A Bader charge is not an oxidation state: in a salt it's usually smaller, and in an alloy it also counts how the atoms share the space.", "Our own script averages the atoms' charges, and gives any maximum of the density on a bond between two like atoms of a non-metal or metalloid to those atoms.", "Electrons between the atoms, as in an electride, count as an atom's unless the density has a maximum there."], "structure": {"cell": {"a": 4.423, "c": 10.695}, "sites": [["Sr", "2a", 0, 0, 0], ["Ga", "4d", 0, 0.5, 0.25], ["Ga", "4e", 0, 0, 0.3825]], "relaxed_in": "r²SCAN", "starting_structure": "a measured one from the Crystallography Open Database"}, "values": {"mean_charges_e": {"Sr": 1.38, "Ga": -0.34}, "charges_of_unlike_sites_e": {"Ga1": -0.25, "Ga2": -0.44}, "mean_basin_volumes_Å3": {"Sr": 19.3, "Ga": 21.3}}, "ground_state": {"method": "r²SCAN", "program": "our DFT code", "energy_above_hull_meV_per_atom": 0, "magnetic_order": "none"}, "run_times": {"this_property": ["Our DFT code, r²SCAN single point with Bader charges (5 atoms, 864 k-points): 17 s on 4 vCPUs (Intel Xeon)."]}}